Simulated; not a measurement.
{"formula": "Hf3Zr3FeSn2", "space_group": "P-62m", "property": "phonon-limited electrical resistivity", "method": {"name": "An attempt at harmonic phonons and their coupling to each spin's electrons by linear response in PBEsol, without spin–orbit coupling", "program": "dft", "known_error": "It leaves out magnons and disorder of the spins, and in our tests it gave 0.24 to 0.79 times the measured resistivities of seven magnets that are ordered at 300 K, and Fe's current a polarisation of 21%, against 77% measured in a film (arXiv:2412.20531)."}, "notes": ["It's in PBEsol since we don't run r²SCAN's linear response on magnets.", "The remaining notes are on the crystal's structure and ground state.", "r²SCAN puts the magnetic metals Cr, Fe and Co too low in energy beside many of their compounds, so one that has been made can seem unstable, most of all where that element is among its competing phases.", "r²SCAN can give a metal moments that are too large, or that the real one lacks, and can choose the wrong order."], "caution": "The crystal's structure or ground state is in some doubt; see the notes after the results.", "values": {"resistivity_300K_microohm_cm": null}, "structure": {"cell": {"a": 7.891, "c": 3.537}, "sites": [["Hf", "3f", 0.2393, 0, 0], ["Zr", "3g", 0.6069, 0, 0.5], ["Fe", "1b", 0, 0, 0.5], ["Sn", "2c", "1/3", "2/3", 0]], "relaxed_in": "r²SCAN", "starting_structure": "a calculated one from the Open Quantum Materials Database"}, "ground_state": {"method": "r²SCAN", "program": "dft", "energy_above_hull_meV_per_atom": 25, "magnetic_order": "antiferromagnetic"}, "notes_on_the_results": {"notes": ["No value is given. PBEsol loses its moments, so the response would be of another state than the ground state's. Either state may be the real one.", "The remaining notes are on the crystal's structure and ground state.", "In its magnetic order, a distortion strains the crystal by up to 0.5% and shifts atoms by up to 0.09 Å, which is averaged out in the structure that is given."]}, "run_times": {"this_property": ["PBEsol single point, 2 runs (18 atoms): 57 s (30 k-points, spin-polarised) and 94 s (224 k-points) on 4 vCPUs (Intel Xeon).", "PBEsol single point (18 atoms, 224 k-points, spin-polarised): 50 s on 16 vCPUs (Intel Xeon).", "PBEsol relaxation (18 atoms, 96 k-points, 5 steps): 35 s on 16 vCPUs (Intel Xeon).", "Together these used 33 vCPU-minutes."]}}